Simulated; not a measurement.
{"formula": "Hf2Co5AlB2", "space_group": "P4/mbm", "property": "orbital make-up of the electronic states", "method": {"name": "r²SCAN, with Löwdin's projections of the states", "program": "our DFT code", "known_error": "In our tests on 61 crystals, our DFT code and VASP agreed within 0.05 eV on a centre and 1 point on a share nine times in ten, but another choice of orbitals often changes a share by 10 to 60% of itself, and typically moves a centre by 0.1 eV, or by 0.3 for an early metal's d and 0.7 for a metal's p."}, "notes": ["Our DFT code projects the states on free atoms' orbitals, made orthogonal by Löwdin's method, and our own script averages over energy, so counts and shares are approximate.", "A shell's centre is the mean energy of the middle 80% of its filled states, over all its element's atoms, and its marks are the means around their 10% and 90% points. Its count includes its share of the bonds, so a formally empty shell has one too.", "Energies are from the Fermi level, and states are counted down to −12 eV, or −17 for Hf 5d, Al 3p and B 2p. A shell may have gaps between its marks, so its centre is a mean and needn't be a level. Weight in a distant band can pull a mark far out, and the centre too.", "Densities of states are of both spins, and are converged to about 5%, except beside narrow peaks and in dips. Those at the Fermi level are averaged over about 0.1 eV, so beside a steep edge they take in its tail.", "The rest of the states lies in shells that aren't named, such as most elements' outer s, or in no orbital, as between the atoms. Most metals' empty p shells aren't projected on, so their neighbours' counts and shares take in part of that weight.", "These states are calculated without spin–orbit coupling, which would split Hf 5d.", "The remaining notes are on the crystal's structure and ground state.", "r²SCAN can give a metal moments that are too large, or that the real one lacks, and can choose the wrong order."], "structure": {"cell": {"a": 8.674, "c": 3.002}, "sites": [["Hf", "4g", 0.1771, 0.6771, 0], ["Co", "2c", 0, 0.5, 0.5], ["Co", "8j", 0.0681, 0.2233, 0.5], ["Al", "2a", 0, 0, 0], ["B", "4g", 0.3816, 0.8816, 0]], "relaxed_in": "r²SCAN", "starting_structure": "a calculated one from the Alexandria database"}, "values": {"filled_shells": {"Hf 5d": {"electrons_per_atom": 3.1, "centre_eV": -3.38, "lower_mark_eV": -7.0, "upper_mark_eV": -1.2}, "Co 3d": {"electrons_per_atom": 7.9, "centre_eV": -2.4, "lower_mark_eV": -4.5, "upper_mark_eV": -1.1}, "Al 3p": {"electrons_per_atom": 2.5, "centre_eV": -3.72, "lower_mark_eV": -7.1, "upper_mark_eV": -1.5}, "B 2p": {"electrons_per_atom": 2.7, "centre_eV": -4.55, "lower_mark_eV": -7.0, "upper_mark_eV": -1.9}}, "states_at_the_fermi_level_per_eV_per_atom": 0.27, "mean_states_per_eV_per_atom_in_ranges_from_the_fermi_level": {"−1.5 to 0 eV": 0.72, "−0.3 to 0 eV": 0.31, "0 to 0.3 eV": 0.4, "0 to 1.5 eV": 0.69}, "shares_at_the_fermi_level_percent": {"Co 3d": 58, "Hf 5d": 17, "B 2p": 8, "Al 3p": 4, "the rest": 14}, "states_at_the_fermi_level_per_eV_per_atom_of_its_element": {"Hf 5d": 0.23, "Co 3d": 0.31, "Al 3p": 0.11, "B 2p": 0.1}}, "ground_state": {"method": "r²SCAN", "program": "our DFT code", "energy_above_hull_meV_per_atom": 0, "magnetic_order": "ferromagnetic"}, "notes_on_the_results": {"notes": ["Within 1.5 eV of the Fermi level the density of states, per eV and atom and averaged over about 0.1 eV, is highest (1.85) at the lower end of that range. Within 1.5 eV of the Fermi level it is lowest (0.26) at −0.40 eV."]}, "run_times": {"this_property": ["Our DFT code, r²SCAN single point with density of states, 2 runs (20 atoms, 1,408-point k-mesh for the density of states, spin-polarised): 92 s (192 k-points) and 3.0 min (648 k-points) on 16 vCPUs (AMD EPYC)."]}}